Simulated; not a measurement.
{"title": "La dissolved in TaC", "series": ["Guests in TaC, on the Ta site", "La in conducting carbides, on a metal's site"], "method": "Plane-wave PAW DFT in our DFT code, in a neutral periodic cell of the ideal crystal, of fixed size, at 0 K, with no zero-point energy or spin–orbit coupling. The learned potential PET-OMat-S 1.0 proposed starting structures, and gives none of the values. r²SCAN relaxed them with quicker settings: a 2×2×2 k-mesh, a smearing of 0.2 eV, coarser grids, larger cores for a host's late metals, and plane waves that fade out around 390 eV. r²SCAN's energies are single points at those structures, on a 5×5×5 mesh (interpolated from a coarser one) with that cutoff at 390 eV and a search for lower electronic and magnetic states, and are extrapolated from a smearing of 0.1 eV to none. PBEsol, RPBE and optB86b-vdW gave single points on the coarse mesh, with spin only where r²SCAN has moments and with those structures stretched to each one's own lattice, and take r²SCAN's correction for the mesh. Tantalum has 13 valence electrons.", "definitions": "A solution energy is that of putting one guest atom in the crystal, and is positive where that costs energy. The guest comes from double hexagonal close-packed La. A removed host atom goes to a reservoir at either of two limits. Each is where the host meets that pure element (body-centred cubic Ta; diamond) or, if that comes first, where the other element's vacancies cost nothing. Each method has its own limits, which are named as in r²SCAN. These are outer bounds, which ignore antisites, the host's other compounds and any that the guest would form. A relaxation volume is by how much the defect would swell a free crystal, from the cell's pressure. The strain energy is roughly what that swelling would take off the solution energy, and hasn't been taken off. A route's highest saddle includes the making of any vacancy, and so is its activation energy in equilibrium, along its easiest direction. Routes and sites that aren't listed aren't compared, and may be lower.", "known_errors": "These solution energies haven't been checked against measurements. In compounds, activation energies were on average 51% off the measured ones, and 9 of 10 were too high. That misses our mark for the values. In tests, a final mesh 1.6 times as dense moved 9 solution energies by 0.03 eV on average (0.9% of their size, and 0.06 eV at most). Cells of twice the size moved 15 solution energies by 0.05 eV on average (1.4% of their size, and 0.19 eV at most). VASP in our DFT code's place moved 9 solution energies by 0.01 eV on average (0.3% of their size, and 0.03 eV at most).", "host": {"name": "TaC", "structure": "rock salt", "space_group": "Fm-3m (225)", "r²SCAN lattice constants, Å": [4.462, 4.462, 4.462], "r²SCAN bulk modulus, GPa": 336, "supercell": "128 sites, at least 12.62 Å from their images", "formation energy, eV per atom": {"r²SCAN": -0.74, "PBEsol": -0.68, "RPBE": -0.65, "optB86b-vdW": -0.7}, "r²SCAN mean Bader charges, e": {"Ta": 2.01, "C": -2.01}, "r²SCAN chemical potentials, in eV from the pure elements'": {"Ta-rich (where C vacancies cost nothing)": {"Ta": -0.85, "C": -0.63}, "C-rich": {"Ta": -1.48, "C": 0.0}}}, "sites": {"on the Ta site": {"solution energy, eV": {"against pure Ta": {"r²SCAN": 4.19, "PBEsol": 4.25, "RPBE": 3.93, "optB86b-vdW": 4.0}, "Ta-rich (where C vacancies cost nothing)": {"r²SCAN": 3.34, "PBEsol": 3.31, "RPBE": 3.04, "optB86b-vdW": 3.2}, "C-rich": {"r²SCAN": 2.71, "PBEsol": 2.88, "RPBE": 2.63, "optB86b-vdW": 2.61}}, "agreement": "r²SCAN, PBEsol, RPBE and optB86b-vdW put its value against pure Ta from 3.93 to 4.25 eV, a spread of 8% of r²SCAN's value.", "in r²SCAN": {"guest's nearest atoms' distances, Å": {"C": [2.4, 2.4, 2.41, 2.41, 2.41, 2.41]}, "guest's Bader charge, e": 1.45, "guest's Bader volume, Å³": 15.1, "guest's moment, μB": 0.0, "relaxation volume, Å³": 13.9, "those distances in the perfect crystal, Å": {"C": [2.23, 2.23, 2.23, 2.23, 2.23, 2.23]}, "guest's distance from the site, Å": 0.0, "largest move of a host atom, Å": 0.18, "strain energy of the fixed cell, eV": 0.14, "atoms around the guest (x y z from it, Å)": "C 0.00 -2.40 0.00; C -2.40 0.00 0.00; C 0.00 0.01 2.41; C 0.00 0.00 -2.41; C 0.00 2.41 0.00; C 2.41 0.00 0.00; Ta 0.00 2.27 2.27; Ta 2.27 0.00 2.27; Ta -2.27 -2.27 0.00; Ta 0.00 -2.27 -2.27; Ta 2.27 2.27 0.00; Ta -2.27 0.00 -2.27; Ta 0.00 2.27 -2.27; Ta -2.27 2.27 0.00; Ta 2.27 -2.27 0.00; Ta 2.27 0.00 -2.27; Ta -2.27 0.00 2.27; Ta 0.00 -2.27 2.27"}}}, "compared": {"Ta-rich (where C vacancies cost nothing)": {"each route's highest saddle over the guest on its lowest site, eV": {"by Ta vacancies": {"r²SCAN": 7.48, "PBEsol": 8.43, "RPBE": 7.25, "optB86b-vdW": 8.09}}}, "C-rich": {"each route's highest saddle over the guest on its lowest site, eV": {"by Ta vacancies": {"r²SCAN": 6.85, "PBEsol": 8.0, "RPBE": 6.83, "optB86b-vdW": 7.49}}}}, "run_times": ["r²SCAN relaxation of the perfect supercell, in our DFT code (128 atoms): 65 s on 16 vCPUs (AMD EPYC).", "r²SCAN single points at the full cutoff, on the fine mesh with a search for lower electronic states, and on the coarse mesh, in our DFT code (128 atoms): 639 s on 16 vCPUs (AMD EPYC).", "single points in PBEsol, RPBE, optB86b-vdW, in our DFT code (128 atoms): 100 s on 8 vCPUs (AMD EPYC).", "relaxations of a reference crystal or molecule in each functional, in our DFT code, 8 runs (1 to 8 atoms): 4 to 21 s each on 8 vCPUs (AMD EPYC).", "a search for single sites' forms with the learned potential PET-OMat-S 1.0, which only proposes structures (128 atoms): 74 s on 4 vCPUs (Intel Xeon).", "r²SCAN relaxations of one site, in our DFT code (128 atoms): 102 s on 8 vCPUs (AMD EPYC 9755).", "r²SCAN single points at the full cutoff, on the fine mesh with a search for lower electronic states, and on the coarse mesh, in our DFT code (128 atoms): 27 s on one H100.", "single points in PBEsol, RPBE, optB86b-vdW, in our DFT code (128 atoms): 11 s on one H100."]}